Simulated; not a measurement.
{"formula": "KCeAuTe3", "space_group": "P2_1/m", "property": "band gap", "method": {"name": "HSE06, without phonons or spin–orbit coupling", "program": "dft", "known_error": "In our tests HSE06 left no gap in two magnets that are measured to have one of about 1 eV or more."}, "notes": ["The calculation keeps the crystal's symmetry, so it could miss a gap that needs orbitals or charges to order, or atoms to pair.", "The remaining notes are on the crystal's structure and ground state.", "r²SCAN leaves the 4f electron of trivalent Ce at the Fermi level, which can make an insulator a metal. A partly filled 4f shell has several states in r²SCAN, and a calculation can end in one that is up to 0.1 eV per atom above the lowest.", "r²SCAN+rVV10 can give a metal moments that are too large, or that the real one lacks, and can choose the wrong order."], "caution": "The crystal's structure or ground state is in some doubt; see the notes after the results.", "values": {"band_gap_eV": 0.0, "sizes_of_the_largest_moments_within_atomic_spheres_μB": {"Ce": 0.89}}, "structure": {"cell": {"a": 9.483, "b": 4.391, "c": 10.223, "beta": 107.99}, "sites": [["K", "2e", 0.2065, 0.25, 0.2424], ["Ce", "2e", 0.6875, 0.25, 0.162], ["Au", "2e", 0.0899, 0.25, 0.5864], ["Te", "2e", 0.0943, 0.25, 0.8619], ["Te", "2e", 0.5479, 0.25, 0.8404], ["Te", "2e", 0.7634, 0.25, 0.4749]], "relaxed_in": "r²SCAN+rVV10", "starting_structure": "a calculated one from the Alexandria database"}, "ground_state": {"method": "r²SCAN+rVV10", "program": "dft", "energy_above_hull_meV_per_atom": 56, "band_gap_eV": 0.0, "band_gap_with_spin_orbit_eV": 0.0, "magnetic_order": "antiferromagnetic", "kind_of_order_is_decided_in_this_method": false}, "notes_on_the_results": {"notes": ["The remaining notes are on the crystal's structure and ground state.", "The magnetic order is undecided, since the lowest states are too close to rank with confidence.", "Spin–orbit coupling takes the ground state's density of states at the Fermi level from 0.55 to 0.78 per eV per atom. So large a change may come from a sharp peak, and is then unreliable.", "Spin–orbit coupling takes the ground state's largest spin moment from 0.49 to 0.30 μB."]}, "run_times": {"this_property": ["HSE06 single point with band energies, 2 runs (12 atoms, 48 k-points, bands at 9 k-points, spin-polarised): 20 to 55 min each on 32 vCPUs (Intel Xeon).", "PBEsol+U single point, 2 runs (12 atoms, 8 k-points, spin-polarised): 34 s to 8.9 min each on 4 vCPUs (Intel Xeon).", "PBEsol+U search for the lowest filling of the orbitals (12 atoms, 8 k-points, spin-polarised, light settings): 76 s on 4 vCPUs (Intel Xeon).", "Together these used 41 vCPU-hours."]}}